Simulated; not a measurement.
{"formula": "SrCdGeCl6", "space_group": "P4_2nm", "property": "effective masses", "method": {"name": "r²SCAN+rVV10 without spin–orbit coupling or phonons, as the bare bands' conductivity masses, averaged over each edge's carriers at 300 K", "program": "The DFT code and BoltzTraP2 26.3.1", "known_error": "In our tests against HSE06 with spin–orbit coupling, r²SCAN's mean masses were 8% off for the electrons of 12 semiconductors and 13% off for the holes of nine, which were mostly too light."}, "notes": ["A carrier's mass is the harmonic mean over directions.", "The distance to the next band is the least at one k-point, among the states within 0.1 eV of the edge.", "Values are capped at 50 mₑ. A heavier mass is only rough, and the interpolation's noise can make it far too light.", "Coordinates of k are in the reciprocal axes of the conventional cell.", "The remaining notes are on the crystal's structure and ground state.", "The gap of a halide in r²SCAN+rVV10 is typically 25 to 35% too narrow, by our tests."], "structure": {"cell": {"a": 6.378, "c": 12.302}, "sites": [["Sr", "2a", 0, 0, 0], ["Cd", "2a", 0, 0, 0.3321], ["Ge", "2a", 0, 0, 0.6667], ["Cl", "4c", 0.1837, 0.1837, 0.4992], ["Cl", "4c", 0.2044, 0.2044, 0.1797], ["Cl", "4c", 0.2079, 0.2079, 0.8238]], "relaxed_in": "r²SCAN+rVV10", "starting_structure": "a calculated one from the Alexandria database"}, "values": {"electron_mass_mₑ": 0.85, "electron_masses_by_direction_mₑ": {"in the ab plane": 0.57, "along c": "over 50"}, "electron_density_of_states_mass_mₑ": 3.6, "effective_density_of_conduction_states_at_300_K_per_cm3": 1.7e+20, "conduction_bottom_at": "near k = (0.28, 0.28, 0.07)", "distance_to_the_next_conduction_band_eV": 0.32, "hole_mass_mₑ": 2.1, "hole_masses_by_direction_mₑ": {"in the ab plane": 1.4, "along c": 46}, "hole_density_of_states_mass_mₑ": 11, "effective_density_of_valence_states_at_300_K_per_cm3": 8.9e+20, "valence_top_at": "near k = (0.31, 0.24, 0.49)", "distance_to_the_next_valence_band_eV": 0.0}, "ground_state": {"method": "r²SCAN+rVV10", "program": "dft", "energy_above_hull_meV_per_atom": 78, "magnetic_order": "none"}, "notes_on_the_results": {"notes": ["Electrons, whose edge lies at a point near k = (0.28, 0.28, 0.07): 0.57 mₑ in the ab plane and 54 along c, with a harmonic mean of 0.85. Their density-of-states mass, with all bands and valleys, is 3.62 mₑ. At the edge's own wavevector, the next band lies 0.64 eV higher. Among the states within 0.1 eV of the edge, that vertical distance falls to about 0.32 eV."]}, "run_times": {"this_property": ["r²SCAN+rVV10 single point with band energies, 6 runs (18 atoms, 18 k-points): from 14 s (bands at 18 k-points) to 79 s (bands at 320 k-points) on 16 vCPUs (Intel Xeon), summing to 5.1 min.", "r²SCAN+rVV10 single point with band energies (18 atoms, 18 k-points, bands at 2 k-points): 32 s on 4 vCPUs (Intel Xeon).", "BoltzTraP2, band interpolation and Boltzmann transport (18 atoms, 4 bands, 465 irreducible k-points): 5 s on 4 vCPUs (AMD EPYC).", "Together these used 84 vCPU-minutes."]}}